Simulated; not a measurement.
{"formula": "LaPd2Au", "space_group": "R-3m", "property": "Mössbauer parameters", "of": {"nucleus": "197Au"}, "method": {"name": "r²SCAN", "program": "dft", "known_error": "Those of linear gold(I) were 11 to 38% too small, and those of square-planar gold(III) up to 1.9 mm/s off, most of all where the measured one is near zero."}, "notes": ["Spin–orbit coupling is left out, which can move the gradients at and beside Au. In our tests it moved some heavy elements' by next to nothing, and Bi's in Bi₂Se₃ by over half.", "The line was fitted to shifts from −1.47 to +2.45 mm/s, so one outside that range may be further off."], "structure": {"cell": {"a": 4.633, "c": 13.729}, "sites": [["La", "3a", 0, 0, 0], ["Pd", "6c", 0, 0, 0.2099], ["Au", "3b", 0, 0, 0.5]], "relaxed_in": "r²SCAN", "starting_structure": "a calculated one from the Alexandria database"}, "values": {"sites": {"Au": {"isomer_shift_mm_per_s": null, "quadrupole_splitting_mm_per_s": 3.05, "Vzz_1e21_V_per_m2": 28.7, "asymmetry": 0, "Vzz_axis": "along c"}}}, "ground_state": {"method": "r²SCAN", "program": "dft", "energy_above_hull_meV_per_atom": 86, "magnetic_order": "none"}, "notes_on_the_results": {"notes": ["The parameters are for atoms at rest. Velocities are for the γ ray of 77.3 keV. The splitting has the sign of eQVzz, for the ground level's tabulated quadrupole moment Q of +547 mb (Stone, IAEA, INDC(NDS)-0833, 2021).", "At Au the isomer shift comes out as +3.71 mm/s.", "By Löwdin's projections in the DFT code, Au's d orbitals hold 9.67 electrons, and dxy + dx²−y² − (dxz + dyz)/2 − dz² is −0.03, with z along the axis of Vzz. These counts move charge from anions to cations, so they compare only between sites with like neighbours, and to about 0.03 electron. A positive imbalance makes Vzz more positive, but uneven p orbitals, which aren't counted, often outweigh it.", "The isomer shift is against a source in Pt, from the density at the nucleus by a straight line that is fitted to the measured shifts of 12 sites. It misses those by nearly a fifth of their range, so the shift isn't given as a value.", "The remaining notes are on the crystal's structure and ground state.", "Another structure of this formula, one from Alexandria in space group Pmma, lies 63 meV per atom below the crystal."]}, "run_times": {"this_property": ["r²SCAN single point with electric field gradients (4 atoms, 12,096 k-points): 80 s on 4 vCPUs (Intel Xeon).", "r²SCAN single point with electric field gradients on a coarser k-mesh as a check (4 atoms, 5,488 k-points): 83 s on 4 vCPUs (Intel Xeon).", "r²SCAN single point (4 atoms, 14×14×14 k-mesh): 52 s on 4 vCPUs (Intel Xeon).", "Together these used 14 vCPU-minutes."]}}